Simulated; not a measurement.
{"formula": "Mn2P3O10", "space_group": "P-1", "property": "Bader charges", "method": {"name": "r²SCAN+U (U = 1.7 eV on Mn), with Bader's analysis of the density", "program": "our DFT code", "known_error": "In our tests on over 100 crystals, our DFT code's and VASP's mean charges of an element differed by 0.01 e in the median, and by about 0.3 e at most, in perchlorates, where our DFT code's match a calculation with all the electrons."}, "notes": ["Sites are numbered by element in the order of the structure's list, and are given only where an element's atoms differ by 0.05 e or more.", "A Bader charge is not an oxidation state: in a salt it's usually smaller, and in an alloy it also counts how the atoms share the space.", "Our own script averages the atoms' charges, and gives any maximum of the density on a bond between two like atoms of a non-metal or metalloid to those atoms.", "The remaining notes are on the crystal's structure and ground state.", "In our tests on oxides, the gap in r²SCAN with a U missed measured ones by 0.5 eV on average, and was about as often too wide as too narrow.", "r²SCAN+U can choose the wrong magnetic order, or give one to a crystal that really has none."], "structure": {"cell": {"a": 7.788, "b": 8.437, "c": 8.474, "alpha": 62.84, "beta": 70.95, "gamma": 72.27}, "sites": [["Mn", "2i", 0.0164, 0.2117, 0.2359], ["Mn", "2i", 0.48, 0.7411, 0.7995], ["P", "2i", 0.1887, 0.1017, 0.5668], ["P", "2i", 0.2262, 0.1051, 0.8894], ["P", "2i", 0.2949, 0.4064, 0.9059], ["O", "2i", 0.0273, 0.1809, 0.4743], ["O", "2i", 0.0732, 0.1196, 0.0495], ["O", "2i", 0.1269, 0.1743, 0.7271], ["O", "2i", 0.1332, 0.5369, 0.8329], ["O", "2i", 0.207, 0.8917, 0.6629], ["O", "2i", 0.2466, 0.3024, 0.1183], ["O", "2i", 0.3501, 0.2515, 0.8278], ["O", "2i", 0.3505, 0.9268, 0.9138], ["O", "2i", 0.3687, 0.1576, 0.455], ["O", "2i", 0.4666, 0.4795, 0.8585]], "relaxed_in": "r²SCAN+U (U = 1.7 eV on Mn)", "starting_structure": "a calculated one from the Materials Project"}, "values": {"mean_charges_e": {"Mn": 1.78, "P": 3.88, "O": -1.52}, "charges_of_unlike_sites_e": {"Mn1": 1.92, "Mn2": 1.63, "O1": -1.48, "O2": -1.49, "O3": -1.59, "O4": -1.53, "O5": -1.46, "O6": -1.46, "O7": -1.59, "O8": -1.54, "O9": -1.53, "O10": -1.53}, "mean_basin_volumes_Å3": {"Mn": 10.4, "P": 2.8, "O": 16.2}}, "ground_state": {"method": "r²SCAN+U", "program": "our DFT code", "energy_above_hull_meV_per_atom": 43, "magnetic_order": "ferromagnetic"}, "notes_on_the_results": {"notes": ["The basins leave out 17% of the cell, where the density is under 0.001 electrons per bohr³.", "The remaining notes are on the crystal's structure and ground state.", "The crystal's relaxation began in space group C2/c with 30 atoms in the primitive cell, and didn't keep that symmetry."]}, "run_times": {"this_property": ["Our DFT code, r²SCAN+U single point with Bader charges (60 atoms, 120 k-points, spin-polarised): 8.0 min on 32 vCPUs (Intel Xeon)."]}}